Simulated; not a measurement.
{"formula": "ZrSi2", "space_group": "Cmcm", "property": "the elastic constants, and the bulk, shear and Young's moduli", "method": {"name": "small strains, starting from the crystal as relaxed in vdW-DF-cx", "program": "VASP 6.6.1", "run_in": "vdW-DF-cx", "as_run": ["VASP strained the relaxed crystal, in vdW-DF-cx."], "in_general": "The cell is strained slightly along each independent direction, its atoms are relaxed, and the elastic constants are read from the stresses, in the ground state's own method and magnetic order. The moduli are Hill's means for a dense polycrystal at 0 K. They say how a perfect crystal gives at first, and nothing of when it yields or breaks. Our DFT code, VASP or ABINIT gives the forces and stresses, and our own scripts fit the constants to them. Outside our DFT code they also relax the atoms, and they correct VASP's stress for its cutoff."}, "notes": ["VASP strained the relaxed crystal, in vdW-DF-cx."], "values": {"bulk_modulus_in_GPa": 133, "shear_modulus_in_GPa": 101, "Young's_modulus_in_GPa": 241}, "structure": {"cell": {"a": 3.687, "b": 14.675, "c": 3.665}, "sites": [["Zr", "4c", 0, 0.1051, 0.25], ["Si", "4c", 0, 0.4462, 0.25], ["Si", "4c", 0, 0.7497, 0.25]], "relaxed_in": "vdW-DF-cx", "starting_structure": "a measured one from the Crystallography Open Database"}, "notes_on_the_results": {"notes": ["Elastic constants in GPa (atoms relaxed under strains of about 2%, x along a and y in the plane of a and b): C₁₁ = 246, C₁₂ = 81.0, C₁₃ = 94.4, C₂₂ = 192, C₂₃ = 69.6, C₃₃ = 288, C₄₄ = 111, C₅₅ = 133, C₆₆ = 114.", "A polycrystal, by Hill's mean: bulk modulus 133 GPa, shear modulus 101 GPa, Young's modulus 241 GPa, Poisson's ratio 0.20."]}, "run_times": {"this_calculation": ["The learned potential PET-OMat, finite-difference Hessian to precondition DFT's relaxation, 6 runs (6 atoms): 8 to 11 s each on 4 vCPUs (Intel Xeon), summing to 55 s.", "VASP, vdW-DF-cx relaxation in a fixed cell for the elastic constants, 6 runs (6 atoms, 6,156 k-points, 3 steps): 36 to 51 min each on 16 vCPUs, summing to 4.3 h.", "Together these used 68 vCPU-hours."]}}